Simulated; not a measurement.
{"material": "amorphous Ga₂₇Si₁₉Sb₈Te₄₆", "nominal_atomic_percent": {"Ga": 27.0, "Sb": 8.0, "Si": 19.0, "Te": 46.0}, "how_its_cells_were_made": "A learned potential (a NEP) cooled 6 melts of about 100 atoms (starting temperature 1200 K) at 0.7 K/ps, under 0.3 GPa, and another, PET-MAD, annealed them. VASP, in r²SCAN+rVV10 without spin, then relaxed each glass's atoms and volume at 0 K. The melts were cooled under a load, which was chosen to bring six trial glasses near their measured densities. So fast a quench leaves more disorder than a real glass has, and the composition may really crystallise or unmix.", "cell": "Number 3 of 6. One cell's values scatter about the glass's.", "atoms_in_the_cell": {"Ga": 26, "Sb": 8, "Si": 19, "Te": 45}, "structure": {"method": "A learned potential's quench, last relaxed in r²SCAN+rVV10 by our DFT code.", "cubic_cell_side_angstrom": 14.407, "positions_angstrom": {"Ga": [[12.44, 10.43, 10.88], [7.98, 2.81, 14.12], [3.29, 8.31, 5.64], [6.65, 9.05, 4.47], [0.56, 3.0, 8.89], [7.77, 0.82, 9.44], [3.05, 6.19, 10.78], [9.68, 12.75, 12.07], [9.59, 0.21, 3.27], [4.76, 3.56, 2.23], [2.23, 5.47, 3.54], [9.39, 4.63, 8.18], [12.97, 11.78, 14.32], [6.1, 7.77, 8.69], [7.41, 7.04, 1.06], [13.29, 6.25, 9.64], [13.15, 7.43, 1.97], [4.26, 4.79, 0.2], [6.74, 2.65, 5.5], [6.14, 11.53, 10.51], [3.96, 0.21, 4.82], [10.95, 5.18, 14.02], [10.0, 11.79, 8.45], [0.28, 0.53, 1.31], [4.07, 13.11, 12.71], [7.04, 11.87, 0.75]], "Sb": [[14.02, 13.53, 8.86], [10.83, 8.63, 2.17], [3.68, 5.71, 5.7], [5.99, 4.94, 4.21], [6.21, 1.48, 1.58], [10.03, 6.59, 4.05], [10.23, 8.51, 8.02], [4.23, 0.03, 8.68]], "Si": [[4.22, 14.38, 2.44], [0.2, 0.01, 6.34], [2.56, 14.39, 0.83], [9.83, 1.91, 12.62], [5.1, 10.09, 2.93], [13.77, 7.95, 6.11], [9.71, 0.39, 10.81], [10.96, 1.63, 1.9], [7.42, 1.02, 3.82], [5.44, 12.37, 2.48], [10.85, 12.95, 14.15], [13.13, 14.15, 4.43], [10.78, 3.95, 11.95], [0.56, 8.05, 12.9], [12.23, 6.88, 7.62], [10.31, 8.8, 5.44], [11.33, 0.85, 14.14], [1.06, 6.05, 14.0], [7.49, 6.96, 3.5]], "Te": [[2.84, 11.9, 0.22], [6.41, 9.0, 10.96], [14.1, 6.24, 4.19], [14.17, 11.99, 12.0], [3.52, 12.06, 10.41], [5.18, 5.5, 9.52], [6.92, 12.99, 12.76], [9.83, 10.39, 11.13], [3.61, 1.16, 13.25], [4.34, 2.19, 6.44], [8.62, 2.25, 7.31], [5.96, 9.33, 0.54], [5.59, 1.77, 10.49], [6.97, 12.89, 8.38], [2.38, 4.35, 12.65], [9.25, 5.42, 10.63], [9.5, 12.3, 1.77], [8.02, 6.65, 7.15], [2.72, 9.8, 3.58], [12.66, 10.5, 8.29], [8.7, 10.61, 4.88], [2.28, 2.95, 2.79], [1.51, 0.94, 10.12], [13.43, 5.03, 0.75], [1.36, 8.86, 7.33], [6.41, 13.23, 4.78], [5.33, 9.51, 6.81], [13.7, 1.28, 13.45], [2.8, 6.91, 1.27], [12.77, 7.84, 11.71], [9.68, 3.84, 1.67], [2.7, 8.61, 11.74], [14.08, 12.6, 2.54], [12.59, 9.81, 4.79], [13.13, 3.95, 10.91], [0.04, 9.41, 0.61], [1.31, 5.55, 8.8], [9.73, 7.56, 14.15], [13.17, 2.02, 3.14], [2.27, 12.97, 6.05], [0.41, 2.52, 6.35], [11.54, 0.62, 9.01], [10.89, 13.72, 5.35], [6.7, 5.2, 13.53], [11.59, 4.6, 6.8]]}}, "density": {"method": "The volume that VASP's r²SCAN+rVV10 gave after the learned potential's quench.", "known_error": "It was about 4% under the measured density in 32 chalcogenide glasses and films.", "g_per_cm3": 5.03}, "thermal_conductivity": {"method": "Calculated by the harmonic theory of Allen and Feldman, in r²SCAN+rVV10 without spin, by our plane-wave PAW DFT code. That relaxed the cell's atoms again at its volume, to 0.003 eV/Å, and found its force constants by perturbation theory, at 420 eV and Γ. They were interpolated to 4×4×4 wavevectors, with the long-ranged forces of the Born charges. A mode's diffusivity sums its couplings to the others by the heat flux, and we gave that sum's delta function a Gaussian's standard deviation of 0.4 meV, which is four spacings of the lower half of the modes. The modes have Bose–Einstein statistics, and the structure is frozen at every temperature. Anharmonicity, the long free paths of sound waves, any electrons' heat and a film's interfaces are left out.", "known_error": "It usually reads low, and it failed its check on changes. For about 35 chalcogenide glasses and films at room temperature, it gave a median of about 0.75 of the measured value, and 0.6 to 1.15 for eight in ten. Most bulk selenides read about 0.7, as did Ge₂Sb₂Te₅, the best-measured film, while one laboratory's films and two Te-rich glasses mostly read high. It followed the changes among bulk Ge–Ga–Se glasses, but among like tellurides it did worse than assuming none. Other temperatures are unchecked, and many such glasses soften or crystallise below 600 K.", "at_300_k_w_per_m_k": 0.169, "along_x_y_and_z_at_300_k_w_per_m_k": [0.181, 0.151, 0.174], "by_temperature_w_per_m_k": {"100 K": 0.155, "150 K": 0.163, "200 K": 0.166, "250 K": 0.168, "300 K": 0.169, "400 K": 0.17, "500 K": 0.17, "600 K": 0.17}}, "dielectric_response": {"method": "Perturbation theory in r²SCAN+rVV10 by our DFT code, on one shifted k-point, with the ions' part from the harmonic modes at Γ. One soft mode can dominate that part in a cell.", "known_error": "These weren't checked against measurements, and defect levels in a quenched cell's gap can inflate them. In 99 chalcogenide cells the electronic constant was a median 6% above that of a method in VASP, and the static one 9%. In this cell, the program warned that the k-points may be too few for this response.", "electronic_dielectric_constant": 13.4, "static_dielectric_constant": 22.2, "mean_born_charges_e": {"Ga": 2.21, "Sb": 1.08, "Si": 0.87, "Te": -1.83}}, "run_times": ["r²SCAN+rVV10 relaxation, perturbation theory with a field and Allen–Feldman sums in our DFT code (98 atoms): 2,682 s on 16 vCPUs (AMD EPYC)."]}